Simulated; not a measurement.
{"formula": "Ca2Ge3O8", "space_group": "C2/m", "property": "point defect", "of": {"defect": "Ca vacancy"}, "method": {"name": "r²SCAN supercell at one k-point, searched from several starting structures in PBEsol, corrected for its size, and set against HSE06's band edges", "program": "VASP 6.6.1, with our DFT code for the band edges and the permittivity, and pydefect 0.10.1 for the correction", "known_error": "This sort of defect wasn't checked systematically, but donors' levels deeper than 0.1 eV were 0.4 eV from measured ones on average, and anion vacancies' 0.6 eV, and localised holes were up to 0.8 eV too deep; formation energies were 0.5 eV off for Schottky and Frenkel pairs, nearly all in halides, and a like calculation of neutral oxygen vacancies was 0.8 eV off."}, "notes": ["Charges from +4 to −2 were calculated, in a supercell of 78 atoms whose images lie 9.8 Å apart. There, at one mean-value k-point, away from Γ, VASP relaxed 50 defect structures with PBEsol, and then, with r²SCAN, the best at each charge that the defect held. A relaxation stops, often at its first step in the second functional, once it is predicted to gain under 4 meV more in the first or 8 meV in the second, and that gain is counted. One that runs out of steps may have up to 50 meV left. The size correction (after Kumagai and Oba) uses a static permittivity of 8.2 to 12.4 by axis.", "At a charge of 0 or above, the vacancy's holes can bond the anions around it in many ways. So further starting structures brought those anions together, or moved one towards the empty site. The most promising new structures, if any, were also relaxed in r²SCAN, and count where it finds them clearly lower. A still lower one isn't ruled out.", "The remaining notes are on the crystal's structure and ground state.", "The gap in r²SCAN is typically 20 to 30% too narrow, by our tests."], "caution": "Some of these results are doubtful; see the notes after them.", "values": {"host_band_gap_eV": 5.06, "stable_charges": [3, 2, -1, -2], "further_charges_may_be_stable": true, "transition_levels": [{"charges": "+3/+2", "above_valence_band_eV": 0.62, "below_conduction_band_eV": 4.44}, {"charges": "+2/-1", "above_valence_band_eV": null, "below_conduction_band_eV": null}, {"charges": "-1/-2", "above_valence_band_eV": 2.07, "below_conduction_band_eV": 2.99, "kind": "hole localised at the defect"}], "formation_energy_with_fermi_level_at_valence_band_top_eV": {"+4": 1.91, "+3": 1.81, "+2": 2.43, "+1": 3.64, "0": 5.5, "-1": 5.79, "-2": 7.86}, "formation_energy_with_fermi_level_in_mid_gap_eV": 2.8, "growth_for_these_energies": {"favours_the_defect": "most", "chemical_potentials_from_elements_at_0_K_eV": {"Ca": -5.98}, "in_equilibrium_with": ["the phases into which the crystal would decompose, in its place", "O₂ gas at 1000 K and 1 bar", "solid CaGe₂O₅ from the Materials Project", "solid CaGeO₃ from the Materials Project"]}, "opposite_growth": {"chemical_potentials_from_elements_at_0_K_eV": {"Ca": -4.28}, "in_equilibrium_with": ["the phases into which the crystal would decompose, in its place", "elemental Ge", "solid CaGe₂O₅ from the Materials Project", "solid CaGeO₃ from the Materials Project"], "adds_to_formation_energy_eV": 1.7}, "unpaired_electrons": {"+3": 1, "+2": 2, "-1": 1, "-2": 0}, "capture_of_a_carrier": {"charge_before": -1, "captures": "electron", "zero_phonon_line_eV": 2.99, "relaxation_energy_eV": 1.27, "mean_phonon_energy_meV": 65, "huang_rhys_factor": 19.4, "classical_barrier_to_nonradiative_capture_eV": 0.59, "emission_peak_if_radiative_eV": 1.72, "emission_width_at_300_K_eV": 0.73}}, "structure": {"cell": {"a": 11.143, "b": 5.88, "c": 4.92, "beta": 110.17}, "sites": [["Ca", "4i", 0.2771, 0, 0.8354], ["Ge", "2a", 0, 0, 0], ["Ge", "4h", 0, 0.2642, 0.5], ["O", "4i", 0.0972, 0, 0.4031], ["O", "4i", 0.3948, 0, 0.5387], ["O", "8j", 0.0983, 0.2205, 0.8899]], "relaxed_in": "r²SCAN", "starting_structure": "a calculated one from the Open Quantum Materials Database"}, "ground_state": {"method": "r²SCAN", "program": "our DFT code", "energy_above_hull_meV_per_atom": 18, "magnetic_order": "none"}, "notes_on_the_results": {"notes": ["Aligned by the mean electrostatic potential, HSE06's valence-band top lies 0.85 eV below r²SCAN's, and its conduction-band bottom 0.35 eV above r²SCAN's, whose gap is 3.87 eV with the supercell's settings. Unless it is said below, a deep level stays put while those edges move, so its depth changes by that edge's shift.", "The level (+2/−1) isn't settled, since if the localised hole comes out too deep, it comes out too near the valence band. The crossing (+2/−2) doesn't depend on that, and lies 1.36 eV above the valence-band top. At the level (−1/−2) the hole is localised on a single O (one with 2 Ge neighbours). Its energy is taken from the orbital that it empties, in the distorted cell with that orbital filled, since r²SCAN would spread it out, and moves with the valence-band top from r²SCAN to HSE06.", "At a charge of −2, its 6 nearest O (at first 2.27 to 2.47 Å away) move about 0.1 Å outwards. At a charge of +2, with two unpaired electrons and 90% of the atoms' spin on two O, one O atom nearby moves 1.9 Å, into the empty site, and then has 1 O at 1.23 Å. At a charge of +3, with one unpaired electron and 74% of the atoms' spin on three O, one O atom nearby moves 1.9 Å, into the empty site, and then has 1 O at 1.23 Å. At a charge of −1 the defect has the localised hole. 83% of its orbital is on one O. The O's 2 bonds to Ge, of 1.83 Å, lengthen by 0.12 Å.", "At a charge of +4 it or the atoms near it can rearrange, but the best such structure that was found misses being stable by 0.09 eV where it comes nearest: one O atom nearby moves 2.4 Å, into the empty site, and then has 2 O at 1.47 to 1.50 Å, and 5 atoms have between them formed 3 O–O bonds of 1.47 to 1.52 Å.", "These energies put the crystal 18 meV per atom above its competing phases of other formulas, which is within the functional's error, so it is taken as level with them, which narrows the chemical potentials' range or fixes them.", "At a charge of −1 the defect can capture an electron from the conduction-band bottom, which frees 2.99 eV. The atoms then move, by 1.7 amu^½ Å in mass-weighted distance, and give 1.27 eV to phonons, so the emission peaks at 1.72 eV. Of that relaxation, 0.44 eV is the correction for the cell's size, mostly for the ions' polarisation beyond it. The motion and its forces are only those within the cell. By the forces that set off that motion, the phonons' mean energy is 65 meV, and so the Huang–Rhys factor is 19. That makes the band 0.68 eV wide at half its height in the cold, and 0.73 eV at 300 K. The two states' parabolas cross 0.59 eV up, which is the classical barrier to capture without light. Any error in HSE06's gap passes into these energies. Stiff modes rule the phonons' mean energy, so the Huang–Rhys factor is a lower bound. In our tests in GaN, this method's emission peaks were 0.15 to 0.9 eV too low.", "Where this defect's charge is +3, +2 or +1, an atom has left its site, or a carrier lies some way off, so the defect has no clear centre. The size correction's point charge is then put at whichever of several places, among the defect's parts, makes the correction largest. One point charge describes so extended a defect only roughly, so those energies and their levels are less sure.", "By this method a hole also traps itself in the perfect crystal, by 0.81 eV, so no more than the rest of its depth binds it to the defect.", "These numbers aren't settled, and are only for information. Counted from the valence-band top, the runs put the level (+2/−1) at 1.12 eV.", "O₂ is taken as no richer than at 1000 K and 1 bar, and all else is at 0 K. With the Fermi level less than 1.13 eV below the conduction-band bottom its energy is below zero, so it would form until it had pushed the Fermi level back.", "The size correction reaches 1.6 eV, so the energy at a charge of +4 is less sure. The level (+3/+2) lies inside r²SCAN's own valence band, and would leave the gap if it moved with that edge to HSE06's. By this method, the last hole at a charge of +3 is bound hardly more deeply, if at all, than one that traps itself in the perfect crystal, which gains 0.81 eV with its self-interaction avoided. So it may belong or pass to the host, and that charge may not be stable. Each charge's spin was chosen at a k-point that splits degenerate levels, and in PBEsol unless another came close there, so a higher one may be the true one. Only the nearest neighbours are listed, so longer bonds may be left out. HSE06 often makes so wide a gap too narrow, by a few tenths of an eV or, in the widest, by over 2 eV, so levels may lie further from one edge or both than is given, and one just inside the true gap may be missed. The edges' error also passes into the formation energies of charged states, and of those with a shallow or localised carrier."]}, "run_times": {"this_property": ["Our DFT code, r²SCAN single point (13 atoms, 60 k-points): 5 s on 4 vCPUs (Intel Xeon).", "Our DFT code, HSE06 single point with band energies (13 atoms, 32 k-points, bands at 4 k-points): 42 s on 16 vCPUs (AMD EPYC).", "Our DFT code, r²SCAN single point with band energies (13 atoms, 135 k-points, bands at 4 k-points): 11 s on 4 vCPUs (AMD EPYC).", "Our DFT code, r²SCAN DFPT Γ-point phonons, permittivity and Born charges with their ground state (13 atoms, 60 k-points, further k-points of its own for the field's response): 46 s on 4 vCPUs (Intel Xeon 6975P-C).", "pydefect, finite-size charge corrections, 57 runs: 2 to 6 s each on 4 vCPUs, summing to 2.5 min.", "Its runs, timed or not, include those on the perfect crystal, and any on an element, but not those behind its hull of competing phases."]}}